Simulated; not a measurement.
{"formula": "CaV2O6", "space_group": "C2/m", "property": "point defect", "of": {"defect": "N on O's site", "site": ["O", "4i", 0.246, 0, 0.3964]}, "method": {"name": "HSE06 supercell at one k-point, with the atoms held where r²SCAN left them after a search in PBEsol, and corrected for its size", "program": "VASP 6.6.1, with our DFT code for the band gap and the permittivities, and pydefect 0.10.1 for the correction", "known_error": "Only two deep acceptors' levels were checked, which were 0.06 and 0.13 eV deeper than measured."}, "notes": ["The remaining notes are on the crystal's structure and ground state.", "In our tests on thirteen oxides of pentavalent V, the gap in r²SCAN was from 13% narrower than the measured one to 30% wider, and more often wider."], "caution": "Some of these results are doubtful; see the notes after them.", "structure": {"cell": {"a": 10.114, "b": 3.636, "c": 7.131, "beta": 103.5}, "sites": [["Ca", "2a", 0, 0, 0], ["V", "4i", 0.2362, 0, 0.6712], ["O", "4i", 0.0902, 0, 0.7284], ["O", "4i", 0.246, 0, 0.3964], ["O", "4i", 0.3601, 0, 0.874]], "relaxed_in": "r²SCAN", "starting_structure": "a calculated one from the Materials Project"}, "values": {"host_band_gap_eV": 4.51, "stable_charges": [3, 2, 1, 0, -1], "further_charges_may_be_stable": true, "transition_levels": [{"charges": "+3/+2", "above_valence_band_eV": 1.25, "below_conduction_band_eV": 3.26}, {"charges": "+2/+1", "above_valence_band_eV": 1.46, "below_conduction_band_eV": 3.05}, {"charges": "+1/0", "above_valence_band_eV": 1.52, "below_conduction_band_eV": 2.99}, {"charges": "0/-1", "above_valence_band_eV": 2.36, "below_conduction_band_eV": 2.14}]}, "ground_state": {"method": "r²SCAN", "program": "our DFT code", "energy_above_hull_meV_per_atom": 0, "magnetic_order": "none"}, "notes_on_the_results": {"notes": ["Charges from +3 to −1 were calculated, in a supercell of 54 atoms whose images lie 9.5 Å apart. There, at one mean-value k-point, away from Γ, VASP relaxed 17 defect structures with PBEsol, and then, with r²SCAN, the best at each charge that the defect held. A relaxation stops, often at its first step in the second functional, once it is predicted to gain under 4 meV more in the first or 8 meV in the second, and that gain is counted. One that runs out of steps may have up to 50 meV left. The size correction (after Kumagai and Oba) uses a static permittivity of 7.4 to 17.5 by axis. Of three sites it is on the one that is lowest at a charge of −1, by 0.64 and 0.69 eV in PBEsol. Its other charges were started only there, and on another site its levels may differ.", "VASP then ran HSE06 on five of the defect's structures and on the perfect cell, with the atoms held. Those are the states that were stable in r²SCAN or might become so, and the hybrid hasn't tested any other charge. The valence-band top is the perfect cell's highest level, moved by r²SCAN's step from its k-point to the true top, and the gap of 4.5 eV is HSE06's by our DFT code.", "As the Fermi level rises through the gap, the defect's charge goes from +3 to +2, then +1, then 0, then −1. (+3/+2) lies 1.25 eV above the valence-band top and 3.26 eV below the conduction-band bottom. (+2/+1) lies 1.46 eV above the valence-band top and 3.05 eV below the conduction-band bottom. (+1/0) lies 1.52 eV above the valence-band top and 2.99 eV below the conduction-band bottom. (0/−1) lies 2.36 eV above the valence-band top and 2.14 eV below the conduction-band bottom.", "Counting from the valence-band top, the study from r²SCAN's energies, in the same gap, has (+3/+2) at 1.15 eV; (+2/0) at 1.32 eV; (0/−1) at 2.28 eV.", "At a charge of −1, it has 3 V at 1.86 to 1.97 Å, where O had 3 V at 1.90 to 1.99 Å. At a charge of 0, with one unpaired electron and 48% of the atoms' spin on one N, it has 3 V at 1.92 to 2.04 Å, where O had 3 V at 1.90 to 1.99 Å. At a charge of +1, it has 1 O at 1.47 Å and 3 V at 1.90 to 2.08 Å, where O had 3 V at 1.90 to 1.99 Å, and one O atom has moved 1.2 Å off its site. At a charge of +2, with one unpaired electron and 50% of the atoms' spin on one N, it has 1 O at 1.35 Å and 2 V at 1.92 to 2.08 Å, where O had 3 V at 1.90 to 1.99 Å, and lies 0.4 Å off the site, and one O atom has moved 1.1 Å towards the defect's site. At a charge of +3, it has 2 O at 1.40 Å and 2 V at 2.00 to 2.03 Å, where O had 3 V at 1.90 to 1.99 Å, and lies 0.7 Å off the site, and 2 O atoms have moved 1.0 to 1.2 Å towards the defect's site.", "At a charge of +3, HSE06 leaves a force of 0.8 eV/Å, net of any in the perfect cell, on an atom, so that state might gain up to some tenths of an eV by relaxing.", "No charge more positive than +3 was calculated, though it may reach one, so a level may be missing. Only the nearest neighbours are listed, so longer bonds may be left out.", "The charges +2 and +1 are stable by 0.10 eV at most, which is within this method's error, so they may not all be stable. In such a compound of V, HSE06's gap may be too wide as well as too narrow, and the levels' depths err with it.", "The remaining notes are on the crystal's structure and ground state.", "Only estimates put some other structures of this formula higher, so one may still be lower. They rest partly on stored DFT results in our DFT code's r²SCAN and our DFT code's r²SCAN+rVV10, shifted by a fit to the scale of our DFT code's r²SCAN, and partly on a structure that a learned potential relaxed, and DFT didn't."]}, "run_times": {"this_property": ["Our DFT code, r²SCAN single point (9 atoms, 100 k-points): 4 s on 4 vCPUs (AMD EPYC 9R45).", "Our DFT code, HSE06 single point with band energies (9 atoms, 50 k-points, bands at 4 k-points): 35 s on 16 vCPUs (AMD EPYC).", "Our DFT code, r²SCAN single point with band energies (9 atoms, 162 k-points, bands at 4 k-points): 9 s on 4 vCPUs (AMD EPYC).", "Our DFT code, r²SCAN DFPT Γ-point phonons, permittivity and Born charges with their ground state (9 atoms, 100 k-points, 100-point k-mesh for the density and further k-points of its own for the field's response): 62 s on 4 vCPUs (Intel Xeon Platinum 8488C).", "pydefect, finite-size charge corrections, 22 runs: 2 to 3 s each on 4 vCPUs (AMD EPYC), summing to 51 s.", "Its runs, timed or not, include those on the perfect crystal, and the semilocal search for the defect's structures."]}}